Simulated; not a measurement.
{"formula": "AgCrZrSe4", "space_group": "Imma", "property": "relaxed structure and formation energy", "method": {"name": "r²SCAN", "program": "dft", "known_error": "On compounds other than oxides and halides in our tests, it missed measured formation enthalpies by 0.06 eV per atom and volumes by 1.6% on average. Its competing phases and elements may have used any of our builds. Put on one zero, their energies agreed within 0.13 meV per atom in nine of ten, but about one magnetic run in fifty ended in another state."}, "notes": ["A learned potential took the relaxation's first steps, and DFT finished it. No distortion of lower symmetry was looked for, except any that an order of spins or orbitals brings, so the crystal may be unstable against one.", "The hull is built from a list of measured and predicted phases of these elements, in the same method. Most of those were relaxed by a learned potential and then loosely by DFT, which in a few left the potential's cell as it was.", "In our tests the cohesive energies of 22 transition metals missed by 0.4 eV per atom on average, and a compound carries its elements' errors in proportion.", "A label such as Se1 counts that element's sites, in the structure's order.", "Our list of phases has no other structure of this formula, so none was compared.", "Its gap is called direct or indirect in the zone of the magnetic cell, which is twice as large as the crystal's primitive cell and folds its bands.", "r²SCAN can choose the wrong magnetic order, or give one to a crystal that really has none."], "caution": "Some of these results are doubtful; see the notes after them.", "values": {"formation_energy_eV_per_atom": -0.994, "energy_above_hull_meV_per_atom": 14, "cohesive_energy_eV_per_atom": 4.16, "band_gap_eV": 0.58, "gap_is_direct": true, "least_direct_gap_eV": 0.58, "density_g_per_cm3": 5.66, "volume_Å3_per_atom": 23.77, "magnetic_order": "antiferromagnetic", "kind_of_order_is_decided_in_this_method": true, "net_moment_μB_per_formula_unit": 0.0, "dimensions_of_bonding": 3, "is_polar": false, "nearest_neighbours_Å": {"Ag–Se": 2.57, "Cr–Se": 2.58, "Zr–Se": 2.7}, "neighbours": {"Ag": "4 Se (2 at 2.57 and 2 at 2.61 Å) [AgSe₄ tetrahedron, angles 102 to 120°]", "Cr": "6 Se (4 at 2.58 and 2 at 2.59 Å) [CrSe₆ octahedron, angles 82 to 98°]", "Zr": "6 Se at 2.70 Å [ZrSe₆ octahedron, angles 83 to 97°]", "Se1": "1 Ag at 2.57 Å, 2 Cr at 2.58 Å and 1 Zr at 2.70 Å", "Se2": "1 Cr at 2.59 Å, 1 Ag at 2.61 Å and 2 Zr at 2.70 Å"}, "shortest_distances_of_other_pairs_Å": {"Cr–Zr": 3.88, "Cr–Cr": 3.88, "Zr–Zr": 3.92}, "lowest_mixture_of_other_formulas": [{"formula": "AgCrSe2", "space_group": "R3m", "share_of_atoms": 0.571, "formation_energy_eV_per_atom": -0.58, "structure_is_from": "the Materials Project"}, {"formula": "ZrSe2", "space_group": "P-3m1", "share_of_atoms": 0.429, "formation_energy_eV_per_atom": -1.577, "structure_is_from": "the Materials Project"}], "energy_above_that_mixture_meV_per_atom": 14}, "structure": {"cell": {"a": 7.77, "b": 7.834, "c": 10.932}, "sites": [["Ag", "4e", 0, 0.25, 0.6361], ["Cr", "4c", 0.25, 0.25, 0.25], ["Zr", "4a", 0, 0, 0], ["Se", "8h", 0, 0.0338, 0.2453], ["Se", "8i", 0.2383, 0.25, 0.0132]], "relaxed_in": "r²SCAN", "before_relaxation": {"source": "a calculated one, made by putting other elements into a structure from the Materials Project or the Crystallography Open Database and relaxing it with the learned potential PET-OMat", "space_group": "Ima2", "cell": {"a": 7.811, "b": 10.95, "c": 7.86}, "sites": [["Ag", "4b", 0.25, 0.1139, 0], ["Cr", "4a", 0, 0, 0.49], ["Zr", "4b", 0.25, 0.7429, 0.2148], ["Se", "4b", 0.25, 0.5002, 0.2073], ["Se", "4b", 0.25, 0.5086, 0.7778], ["Se", "8c", 0.0109, 0.7364, 0.9767]]}}, "notes_on_the_results": {"notes": ["The crystal's relaxation began in space group Ima2 with 14 atoms in the primitive cell, and ended within 0.03 Å of the higher symmetry of space group Imma.", "Through its 4 Se, Ag shares corners with 6 Cr and 6 Zr. Through its 6 Se, Cr shares edges with 2 Cr and 4 Zr, and corners with 6 Ag. Through its 6 Se, Zr shares edges with 4 Cr and 2 Zr, and corners with 6 Ag.", "The formation energy is relative to fcc Ag, antiferromagnetic bcc Cr, ω-Zr (lower in r²SCAN than its usual form) and trigonal Se.", "Without a U, the gap in r²SCAN of a compound with moments on an open d shell can be several times too narrow."]}, "run_times": {"relaxation_and_ground_state": ["r²SCAN single point, 6 runs (14 atoms): from 16 s (48 k-points, light settings) to 33 s (4×4×4 k-mesh, spin-polarised, light settings) on 4 vCPUs (AMD EPYC), summing to 2.6 min.", "r²SCAN single point, 6 runs (spin-polarised): from 23 s (14 atoms, 128 k-points) to 33 s (28 atoms, 32 k-points, light settings) on 16 vCPUs (AMD EPYC), summing to 2.6 min.", "r²SCAN relaxation, 6 runs (spin-polarised): from 29 s (14 atoms, 5×5×5 k-mesh, 2 steps) to 95 s (28 atoms, 36 k-points, 7 steps) on 16 vCPUs (AMD EPYC), summing to 4.9 min.", "r²SCAN single point with band energies, 2 runs (28 atoms, 64 k-points, spin-polarised): 59 s (bands at 4 k-points) and 2.5 min (bands at 72 k-points) on 16 vCPUs (AMD EPYC).", "Together these used 3.1 vCPU-hours."]}}